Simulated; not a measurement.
{"formula": "BaSr2O3", "space_group": "Immm", "property": "Bader charges", "method": {"name": "r²SCAN, with Bader's analysis of the density", "program": "our DFT code", "known_error": "In our tests on over 100 crystals, our DFT code's and VASP's mean charges of an element differed by 0.01 e in the median, and by about 0.3 e at most, in perchlorates, where our DFT code's match a calculation with all the electrons."}, "notes": ["A Bader charge is not an oxidation state: in a salt it's usually smaller, and in an alloy it also counts how the atoms share the space.", "Our own script averages the atoms' charges, and gives any maximum of the density on a bond between two like atoms of a non-metal or metalloid to those atoms.", "The remaining notes are on the crystal's structure and ground state.", "The gap in r²SCAN is typically 20 to 30% too narrow, by our tests."], "values": {"mean_charges_e": {"Ba": 1.46, "Sr": 1.54, "O": -1.51}, "mean_basin_volumes_Å3": {"Ba": 23.9, "Sr": 17.4, "O": 17.5}}, "structure": {"cell": {"a": 3.726, "b": 5.301, "c": 11.267}, "sites": [["Ba", "2a", 0, 0, 0], ["Sr", "4i", 0, 0, 0.3316], ["O", "2d", 0.5, 0, 0.5], ["O", "4j", 0.5, 0, 0.1783]], "relaxed_in": "r²SCAN", "starting_structure": "a calculated one from the Alexandria database"}, "ground_state": {"method": "r²SCAN", "program": "our DFT code", "energy_above_hull_meV_per_atom": 25, "magnetic_order": "none"}, "run_times": {"this_property": ["Our DFT code, r²SCAN single point with Bader charges (6 atoms, 320 k-points): 7 s on 4 vCPUs (AMD EPYC)."]}}